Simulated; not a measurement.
{"formula": "CaAgF4", "space_group": "I4_1/a", "property": "electric field gradients and quadrupole couplings", "method": {"name": "r²SCAN", "program": "dft", "known_error": "In our tests on 74 crystals, none a known magnet or with a U, 83 quadrupole couplings lay typically 10% from the measured ones, but small ones can be far off, and in four salts with nearly degenerate d orbitals Fe's Mössbauer splittings were mostly 1.6 to 3 times too large."}, "notes": ["The gradients are for atoms at rest. Vzz is the tensor's principal value of largest size. A coupling is the size of eQVzz/h, for the isotope's tabulated quadrupole moment Q (Stone, IAEA, INDC(NDS)-0833, 2021).", "The gradients are those of the magnetic state, whose order, uneven filling of the orbitals or slight distortion can give a site a gradient or an asymmetry that the structure's symmetry forbids. Where it makes a site's atoms differ, the largest is given. An NQR line leaves out the hyperfine field of that order, which would split it.", "The remaining notes are on the crystal's structure and ground state.", "r²SCAN can choose the wrong magnetic order, or give one to a crystal that really has none."], "caution": "The crystal's structure or ground state is in some doubt; see the notes after the results.", "structure": {"origin_choice": 2, "cell": {"a": 5.746, "c": 9.853}, "sites": [["Ag", "4a", 0, 0.25, 0.125], ["Ca", "4b", 0, 0.25, 0.625], ["F", "16f", 0.1497, 0.073, 0.8292]], "relaxed_in": "r²SCAN", "starting_structure": "a calculated one from the Alexandria database"}, "values": {"sites": {"Ag": {"Vzz_1e21_V_per_m2": -10.4, "asymmetry": 0.0}, "Ca": {"Vzz_1e21_V_per_m2": 0.77, "asymmetry": 0.0, "Vzz_axis": "along c", "isotope": "43Ca", "quadrupole_coupling_size_MHz": 0.761, "highest_NQR_line_MHz": 0.163}, "F": {"Vzz_1e21_V_per_m2": 11.0, "asymmetry": 0.24}}}, "ground_state": {"method": "r²SCAN", "program": "dft", "energy_above_hull_meV_per_atom": 86, "magnetic_order": "antiferromagnetic"}, "notes_on_the_results": {"notes": ["The remaining notes are on the crystal's structure and ground state.", "The crystal lies 86 meV per atom above another structure of this formula, one built by analogy with a form of CaCuF₄, in space group I4/mcm.", "Without a U, the gap in r²SCAN of a compound with moments on an open d shell can be several times too narrow."]}, "run_times": {"this_property": ["r²SCAN single point with electric field gradients (12 atoms, 245 k-points, spin-polarised): 63 s on 4 vCPUs (Intel Xeon)."]}}